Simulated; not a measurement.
{"series": "A molecule parts over two of the surface's atoms (the etchant: HF; the proton's relay: HF; the cation's halogens: Cl₂; the atoms to which its halves are drawn: a cation and O)", "what_changes": "the surface and its site", "about": "These values are gathered from the members' own records, and the series may have further members that aren't given here. A pair of members is compared in the methods that have both. The methods disagree on it if two put it in opposite orders, each by more than any stated margin, and it's otherwise too close to tell if one is within that margin. Signs are counted likewise. A percentage is null where the mean size is within the margin. Agreement between methods doesn't show that they're right.", "quantities": [{"quantity": "the adsorption energy, in eV", "methods_and_checks": ["Plane-wave PAW DFT on slabs in the DFT code, with no zero-point terms. A learned potential proposed the structures, r²SCAN+rVV10 converged them, and any other method is a single point on those. This sort of step hasn't been checked against measurements. Where 17 saddles from the same search were set against experiments, mostly for small molecules on silicon and metals, r²SCAN+rVV10's energy from the gas was off by 0.38 eV on average (70% of their mean size), and too low in 16. RPBE has no dispersion term, so can put a state that dispersion binds, as it does a large adsorbed molecule, far too high. The methods' agreement is therefore also counted without it."], "members": [{"member": "chlorinated monoclinic HfO₂(-111), with 2.3 terminal Cl and 6.9 bridging Cl per nm²; site 2, Hf and O", "note": "Its own record lists a doubt. In its path's product the new halogen lies nearer to a second cation, Hf95.", "r²SCAN+rVV10": -0.78, "HSE06-D3(BJ)": -0.69, "rev-vdW-DF2": -0.68, "RPBE": -0.24, "ωB97M-V": -0.69}, {"member": "chlorinated rutile TiO₂(110), with 2.6 terminal Cl and 2.6 bridging Cl per nm²; site 2, Ti and O", "note": "Its own record lists a doubt. Its path starts after some of the surface's atoms have changed their bonds, whose barrier wasn't calculated. In its path's product the new halogen lies nearer to a second cation, Ti103.", "r²SCAN+rVV10": -1.98, "HSE06-D3(BJ)": -1.71, "rev-vdW-DF2": -1.58, "RPBE": -0.43, "ωB97M-V": -1.78}], "agreement": {"margin": 0.03, "all methods but RPBE": {"on_each_member's_sign": {"agree": 2, "disagree": 0}, "on_each_pair's_order": {"agree": 1, "disagree": 0}}, "all methods": {"on_each_member's_sign": {"agree": 2, "disagree": 0}, "on_each_pair's_order": {"agree": 1, "disagree": 0}}, "HSE06-D3(BJ) against r²SCAN+rVV10": {"on_each_member's_sign": {"agree": 2, "disagree": 0}, "on_each_pair's_order": {"agree": 1, "disagree": 0}, "mean_difference": 0.18, "mean_absolute_difference_as_percent_of_the_mean_size": 13.0, "mean_absolute_difference_in_changes_between_members_as_percent_of_their_mean_size": 15.0}, "rev-vdW-DF2 against r²SCAN+rVV10": {"on_each_member's_sign": {"agree": 2, "disagree": 0}, "on_each_pair's_order": {"agree": 1, "disagree": 0}, "mean_difference": 0.25, "mean_absolute_difference_as_percent_of_the_mean_size": 18.1, "mean_absolute_difference_in_changes_between_members_as_percent_of_their_mean_size": 25.0}, "ωB97M-V against r²SCAN+rVV10": {"on_each_member's_sign": {"agree": 2, "disagree": 0}, "on_each_pair's_order": {"agree": 1, "disagree": 0}, "mean_difference": 0.145, "mean_absolute_difference_as_percent_of_the_mean_size": 10.5, "mean_absolute_difference_in_changes_between_members_as_percent_of_their_mean_size": 9.2}, "RPBE against r²SCAN+rVV10": {"on_each_member's_sign": {"agree": 2, "disagree": 0}, "on_each_pair's_order": {"agree": 1, "disagree": 0}, "mean_difference": 1.04, "mean_absolute_difference_as_percent_of_the_mean_size": 75.7, "mean_absolute_difference_in_changes_between_members_as_percent_of_their_mean_size": 84.2}}}]}